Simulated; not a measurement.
{"formula": "CaTaAsO6", "space_group": "P-31c", "property": "spin–orbit splittings at the band edges", "method": {"name": "r²SCAN with spin–orbit coupling", "program": "dft", "known_error": "In our tests on 11 semiconductors with no atom heavier than tellurium, r²SCAN's split-off energies were typically 5% under the measured ones (in Carrier and Wei, arXiv:cond-mat/0403409), while its gaps are usually too narrow, and its spin splittings have had only one test against measurement (Sakano et al., arXiv:1205.3005)."}, "notes": ["The bands, and so the gap, were made self-consistent with spin–orbit coupling, with no atom moved.", "The crystal has an inversion, which with time reversal keeps every level twofold, so no band's spins are split.", "The remaining notes are on the crystal's structure and ground state.", "In a wide-gap oxide of Ti, V, Nb, Ta, Mo or W, the gap in r²SCAN is typically 0 to 15% below the measured edge of absorption, by our tests."], "values": {"r²SCAN_gap_without_the_coupling_eV": 3.42, "r²SCAN_gap_with_the_coupling_eV": 3.4, "valence_top_at": "Γ", "conduction_bottom_at": "Γ", "valence_spin_splitting_meV": 0, "valence_spin_splitting_coefficient_α_eV_Å": 0, "conduction_spin_splitting_meV": 0, "conduction_spin_splitting_coefficient_α_eV_Å": 0}, "structure": {"cell": {"a": 5.094, "c": 9.964}, "sites": [["Ca", "2b", 0, 0, 0], ["Ta", "2c", "1/3", "2/3", 0.25], ["As", "2d", "2/3", "1/3", 0.25], ["O", "12i", 0.0217, 0.3859, 0.6452]], "relaxed_in": "r²SCAN", "starting_structure": "a calculated one from the Alexandria database"}, "ground_state": {"method": "r²SCAN", "program": "dft", "energy_above_hull_meV_per_atom": 76, "magnetic_order": "none"}, "notes_on_the_results": {"notes": ["Without the coupling, neither edge is a threefold level that lies clear of the other bands, so no split-off energy is given."]}, "run_times": {"this_property": ["r²SCAN+SOC single point with band energies (18 atoms, 48 k-points, with a search for the band edges over many further k-points): 15 s on 16 vCPUs (AMD EPYC)."]}}